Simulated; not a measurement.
{"material": "P6₄22 TaSi₂(0001) on I4/mcm CuAl₂(110)", "family": "joints between two conductors", "design": {"substrate": "CuAl2", "film": "TaSi2", "fit": 1}, "method": "One abrupt interface between two stoichiometric slabs in vacuum, at 0 K, with the film strained to the substrate. Each crystal was relaxed beforehand in r²SCAN+rVV10 in VASP. The learned potential PET-MAD ranked its faces and endings, and with D3 chose the arrangement, and but for a ferromagnet set the film's thinning and inner displacements and each slab's far face, which DFT holds as they are. r²SCAN+rVV10 in our DFT code (PAW, 480 eV, dipole correction) relaxed up to 6 Å on each side of the interface, and the same atoms of each slab alone, for up to three pairs of endings. The values are those of the pair with the highest work of separation less what its two cuts cost in the potential.", "check_against_measurements": {"summary": "The works were compared with published values for 30 pairs. The 6 pairs of solid elements, whose values rest on estimated surface energies, were 0.27 J/m² off (root mean square), but the 24 of a metal on a carbide, nitride or boride, mostly measured as liquid drops and then raised by 28% (the median by which the solid metals' calculated surface energies exceed their liquids' measured surface tensions), were 1.3 J/m² too high on average, and their differences hardly beat predicting none (1.15 against 1.26 J/m²). The work functions of 41 faces, nearly all of elements, were 0.31 eV off, and 0.11 eV too low on average. Works between other compounds, and the distance, are unchecked. About a fifth of the library was added after this comparison: most of its magnets, ordered alloys and semimetals, every crystal of over 24 atoms, and those with Pr, Nd or a noble gas.", "properties": {"work of separation": {"bar": "missed, with an error in a change of 1.18 J/m², against a bar of 0.45 and 1.44 for predicting no change", "least_change_taken_as_resolved": "1.45 J/m²"}, "contact potential": {"bar": "missed, with an error in a change of 0.41 eV, against a bar of 0.30 and 0.82 for predicting no change", "least_change_taken_as_resolved": "0.45 eV"}}}, "known_limit": "Where a line on other endings gives only their values, their warnings weren't printed. Such an ending may have a field, charge in its bands, next to no gap or rearranged atoms, as about half of those in a test of junctions did.", "warnings": ["Nothing tests whether the two crystals would react, or whether this interface could be grown. Other faces, endings or oxygen contents can give very different values."], "substrate": {"formula": "CuAl2", "space_group": "I4/mcm", "lattice_lengths_A": [5.99, 5.99, 4.791], "face": "(110)", "cells_in_the_ending": 1, "outer_planes_before_relaxing": "Al, Cu₂ at 0.8 Å, Al at 1.5 Å, Al₂ at 2.9 Å", "bare_work_function_eV": 4.46}, "film": {"formula": "TaSi2", "space_group": "P6_422", "lattice_lengths_A": [4.767, 4.767, 6.553], "face": "(0001)", "cells_in_the_ending": 1, "outer_planes_before_relaxing": "TaSi₂, TaSi₂ at 2.2 Å", "bare_work_function_eV": 4.33}, "fit": "1 cell of TaSi₂(0001) on 1 of CuAl₂(110), with [2-1-10] along [001], in 20.3 Å² and 36 atoms; the film is strained by +2.6% and +0.5% in the plane and −0.4% along its normal", "values": {"work_of_separation_J_per_m2": 3.5, "shortest_distance_across_A": 2.46, "contact_potential_eV": -0.12}, "standard_errors": {}, "definitions": {"work_of_separation_J_per_m2": "The energy to part the interface into two relaxed slabs, with the film still strained.", "shortest_distance_across_A": "The shortest distance between an atom of the substrate and one of the film.", "contact_potential_eV": "The film's work function less the substrate's, on the bare faces that join."}, "search": ["the learned potential PET-MAD, with D3's dispersion, relaxed 32 placings of 2 pairs of endings, and has a work of separation of 3.57 J/m² for this one", "CuAl₂ ends, before relaxing and in one cell of its face, in Al, Cu₂ at 0.8 Å, Al at 1.5 Å, Al₂ at 2.9 Å", "TaSi₂ ends, before relaxing and in one cell of its face, in TaSi₂, TaSi₂ at 2.2 Å"], "other_endings": ["in the same DFT with CuAl₂ ending in Al₂, Al at 1.3 Å, Cu₂ at 2.1 Å, Al at 2.9 Å, which ranks 0.19 J/m² behind: contact potential −0.18 eV and work of separation 3.32 J/m²"], "bonding": "shortest distance across 2.46 Å (Si–Cu, the film's atom first); contacts within 1.17 times their covalent radii and 0.7 Å of both atoms' shortest: Si–Cu 19.7 per nm² at 2.46–2.52 Å, Si–Al 9.9 per nm² at 2.48 Å, Ta–Al 14.8 per nm² at 2.93–2.98 Å, Ta–Cu 19.7 per nm² at 3.05–3.09 Å", "structure": {"cell_A": [[4.791, 0.0, 0.0], [2.396, 4.236, 0.0], [0.0, 0.0, 38.4]], "symbols": "Al Al Al Cu Cu Al Al Al Al Cu Cu Al Al Al Al Cu Cu Al Ta Si Si Ta Si Si Ta Si Si Ta Si Si Ta Si Si Ta Si Si", "substrate_atoms": 18, "positions_from_the_learned_potential_A": [[4.79, 3.5, 7.46], [4.78, 0.75, 7.46], [2.39, 2.12, 8.71], [3.59, 0.0, 9.59], [1.19, 0.01, 9.59], [4.79, 2.12, 10.29], [2.39, 3.47, 11.69], [2.39, 0.78, 11.69], [4.79, 2.12, 13.01], [1.2, 0.0, 13.8], [3.59, 0.0, 13.79], [2.39, 2.12, 14.47], [4.79, 3.51, 15.89], [4.79, 0.74, 15.88], [2.39, 2.13, 17.09], [3.59, 0.01, 18.09], [1.2, 0.01, 18.11], [4.79, 2.13, 18.22], [1.19, 0.0, 30.82], [3.57, 1.49, 30.94], [6.0, 2.75, 30.94], [5.99, 4.24, 28.77], [3.64, 2.79, 28.75], [1.14, 1.45, 28.76], [2.39, 2.12, 26.6], [4.79, 3.47, 26.6], [4.79, 0.77, 26.6], [1.19, 0.0, 24.4], [3.65, 1.47, 24.46], [5.93, 2.78, 24.46], [3.58, 0.0, 22.33], [3.61, 2.74, 22.27], [1.16, 1.51, 22.27], [2.39, 2.12, 19.99], [4.75, 3.6, 20.21], [4.82, 0.64, 20.21]], "relaxed_positions_A": [[4.79, 3.5, 7.46], [4.78, 0.75, 7.46], [2.39, 2.12, 8.71], [3.59, 0.0, 9.59], [1.19, 0.01, 9.59], [4.79, 2.12, 10.29], [2.39, 3.47, 11.69], [2.39, 0.78, 11.69], [4.79, 2.12, 13.01], [1.2, 0.0, 13.78], [3.59, 0.0, 13.8], [2.39, 2.12, 14.47], [4.78, 3.5, 15.88], [4.8, 0.74, 15.88], [2.39, 2.12, 17.08], [3.59, 0.0, 18.11], [1.19, 0.0, 18.17], [4.79, 2.12, 18.24], [1.19, 0.0, 30.88], [3.57, 1.49, 31.01], [6.0, 2.75, 31.01], [5.99, 4.24, 28.83], [3.65, 2.79, 28.82], [1.14, 1.45, 28.82], [2.39, 2.12, 26.67], [4.79, 3.47, 26.66], [4.79, 0.77, 26.66], [1.19, 0.0, 24.46], [3.66, 1.46, 24.51], [5.92, 2.78, 24.51], [3.59, 0.0, 22.37], [3.61, 2.74, 22.31], [1.17, 1.5, 22.31], [2.39, 2.12, 20.01], [4.77, 3.61, 20.23], [4.8, 0.63, 20.23]], "largest_force_eV_per_A": 0.009}, "run_times": ["structure search with the learned potential PET-MAD and D3 (36 atoms): 95 s on 16 vCPUs (AMD EPYC).", "r²SCAN+rVV10 relaxation of a slab in our DFT code, 5 runs (18 to 36 atoms): 22 to 68 s each on 16 vCPUs (AMD EPYC, Intel Xeon).", "r²SCAN+rVV10 single point of a slab in our DFT code, 5 runs (18 to 36 atoms): 8 to 47 s each on 16 vCPUs (AMD EPYC)."]}